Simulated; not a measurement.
{"formula": "LaTiSbO6", "space_group": "P312", "property": "Seebeck coefficient against doping and temperature", "of": {"carriers": "electrons"}, "method": {"name": "Boltzmann equation at a constant relaxation time, on HSE06's bands with spin–orbit coupling, as our own script fitted them to its levels and r²SCAN's", "program": "The DFT code and BoltzTraP2 26.3.1", "known_error": "In our only tests with gaps over 1 eV in r²SCAN, on three oxides and TiCoSb, whose gaps reach 2.2 eV, it fell short of all 14 measured coefficients, typically by a third."}, "notes": ["BoltzTraP2 interpolated the bands from 105 k-points that symmetry leaves distinct, and misses further points near the edges by about 3 meV.", "Each mass is that of one parabolic band with as many electrons and the same conductivity or Seebeck coefficient.", "The values without an axis are for grains of all orientations side by side.", "While one sign of carrier conducts, the coefficient depends on how the relaxation time changes with energy, and not on its length. The second set of values has scattering in proportion to the density of states, which in doped crystals missed measurements by more, nearly always falling short, and sometimes had the wrong sign.", "The highest power factor is sought among the dopings of 10¹⁷ to 10²¹ per cm³ that give the coefficient the carriers' own sign, and leave the Fermi level within 0.5 eV of the gap.", "Doping only moves the Fermi level in the static crystal's bands, which is crude at 10²¹ per cm³. Phonon drag and polarons are left out, and whether the crystal can be so doped or so heated isn't calculated.", "The remaining notes are on the crystal's structure and ground state.", "In a wide-gap oxide of Ti, V, Nb, Ta, Mo or W, the gap in r²SCAN is typically 0 to 15% below the measured edge of absorption, by our tests."], "caution": "Some of these results are doubtful; see the notes after them.", "values": {"net_doping_per_cm3": [1e+18, 1e+19, 1e+20, 1e+21], "seebeck_coefficient_microvolt_per_K": {"300 K": [-503, -308, -134, -39], "600 K": [-602, -405, -216, -73], "900 K": [-663, -465, -272, -104]}, "seebeck_coefficient_with_scattering_by_density_of_states_microvolt_per_K": {"300 K": [-443, -250, -84, 1], "600 K": [-534, -337, -149, -8], "900 K": [-593, -395, -202, -33]}, "seebeck_coefficient_by_axis_microvolt_per_K": {"a": {"300 K": [-504, -309, -135, -42], "600 K": [-605, -407, -219, -74], "900 K": [-665, -467, -273, -103]}, "c": {"300 K": [-496, -300, -124, -2], "600 K": [-582, -384, -193, -55], "900 K": [-646, -448, -256, -108]}}, "conductivity_over_relaxation_time_1e18_per_ohm_m_s": {"300 K": [0.028, 0.28, 2.6, 17], "600 K": [0.023, 0.23, 2.2, 14], "900 K": [0.017, 0.17, 1.6, 11]}, "conductivity_over_relaxation_time_by_axis_1e18_per_ohm_m_s": {"a": {"300 K": [0.036, 0.36, 3.4, 23], "600 K": [0.031, 0.31, 2.9, 20], "900 K": [0.023, 0.23, 2.2, 15]}, "c": {"300 K": [0.01, 0.1, 0.91, 3.5], "600 K": [0.0077, 0.076, 0.69, 3.2], "900 K": [0.0052, 0.052, 0.48, 2.8]}}, "fermi_level_above_the_conduction_band_bottom_eV": {"300 K": [-0.09, -0.02, 0.06, 0.25], "600 K": [-0.23, -0.12, 0.02, 0.22], "900 K": [-0.42, -0.24, -0.05, 0.18]}, "conductivity_mass_in_electron_masses": {"300 K": [1.0, 1.0, 1.1, 1.7], "600 K": [1.2, 1.2, 1.3, 2.0], "900 K": [1.6, 1.6, 1.7, 2.5]}, "seebeck_mass_in_electron_masses": {"300 K": [1.1, 1.1, 1.1, 1.3], "600 K": [1.2, 1.2, 1.2, 1.2], "900 K": [1.2, 1.2, 1.3, 1.3]}, "highest_power_factor_over_relaxation_time_1e10_W_per_m_K2_s": {"300 K": 4.6, "600 K": 11, "900 K": 16}, "doping_at_that_power_factor_per_cm3": {"300 K": 1e+20, "600 K": 3e+20, "900 K": 4e+20}, "seebeck_coefficient_at_that_power_factor_microvolt_per_K": {"300 K": -136, "600 K": -150, "900 K": -174}, "gap_of_these_bands_eV": 4.68}, "structure": {"cell": {"a": 5.225, "c": 5.187}, "sites": [["La", "1a", 0, 0, 0], ["Ti", "1d", "1/3", "2/3", 0.5], ["Sb", "1f", "2/3", "1/3", 0.5], ["O", "6l", 0.0019, 0.3754, 0.289]], "relaxed_in": "r²SCAN", "starting_structure": "a calculated one from the Materials Project"}, "ground_state": {"method": "r²SCAN", "program": "dft", "energy_above_hull_meV_per_atom": 8, "magnetic_order": "none"}, "notes_on_the_results": {"notes": ["The bands are r²SCAN's, corrected by a fit to HSE06's own levels at 44 k-points. Near the edges the fit misses a point that is left out of it by about 5 meV, on average.", "The bands have a gap of 4.68 eV, against a gap of 3.47 eV in r²SCAN with spin–orbit coupling. HSE06 places f bands only roughly, so these results would be unreliable if the narrow f bands of La lay near a band edge, which this calculation doesn't tell.", "Within 0.3 eV of their bottom, the conduction bands have minima at Γ (one valley). Near the valence band's top the fit misses one of HSE06's own levels by 25 meV.", "The remaining notes are on the crystal's structure and ground state.", "The crystal lies 8 meV per atom above another structure of this formula, one built by analogy with a form of LaTiTaO₆, in space group Pna2_1."]}, "run_times": {"this_property": ["r²SCAN+SOC single point with band energies, 2 runs (9 atoms, 81 k-points): 9 s (bands at 44 k-points) and 23 s (bands at 95 k-points) on 16 vCPUs (AMD EPYC).", "r²SCAN+SOC single point with band energies, 2 runs (9 atoms, 81 k-points): 16 s (bands at 13 k-points) and 24 s (bands at 10 k-points) on 4 vCPUs.", "Gaussian-process model of a hybrid's correction to the bands, 3 runs: 2 s each on 4 vCPUs (Intel Xeon), summing to 6 s.", "HSE06+SOC single point with band energies, 2 runs (9 atoms, 4×4×4 k-mesh, light settings): 3.0 min (bands at 13 k-points) and 3.0 min (bands at 18 k-points) on 16 vCPUs (AMD EPYC).", "BoltzTraP2, band interpolation and Boltzmann transport (9 atoms, 22 bands, 105 irreducible k-points): 13 s on 4 vCPUs (Intel Xeon).", "BoltzTraP2, band interpolation and search for valleys (9 atoms, 22 bands, 105 irreducible k-points): 3 s on 4 vCPUs (Intel Xeon).", "Together these used 1.8 vCPU-hours."]}}